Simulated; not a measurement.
{"formula": "Co3Ni7", "space_group": "C2/m", "property": "magnetic ground state among collinear orders", "method": {"name": "r²SCAN", "program": "dft", "known_error": "On metals of V to Ni other than oxides and halides in our tests, it told rightly whether a magnet has a net moment or is an antiferromagnet in 82 of 96, made strong magnets' net moments 14% too large on average, and gave moments to 13 of 22 that have no magnetic order. Its competing phases and elements may have used one too. Put on one zero, their energies agreed within 0.13 meV per atom in nine of ten, but about one magnetic run in fifty ended in another state."}, "notes": ["The moments are spins alone, and a site's is that within a sphere whose radius is about 0.4 of its atom's shortest bond.", "A label such as Co1 counts that element's sites, in the structure's order.", "Moments that are too large can reverse the polarisation's sign, as they do in iron.", "r²SCAN puts the magnetic metals Cr, Fe and Co too low in energy beside many of their compounds, so one that has been made can seem unstable, most of all where that element is among its competing phases.", "In our tests r²SCAN made most magnetic metals' net moments too large, a few by over half. A weak moment can be several times too large, and even a large one may not be real."], "caution": "Some of these results are doubtful; see the notes after them.", "values": {"magnetic_order": "ferromagnetic", "kind_of_order_is_decided_in_this_method": true, "net_moment_μB_per_formula_unit": 10.83, "magnetisation_T": 1.19, "site_moments_μB": {"Co1": 2.05, "Co2": 2.01, "Ni1": 0.83, "Ni2": 0.79, "Ni3": 0.79, "Ni4": 0.82}, "spin_polarisation_at_fermi_level_percent": -70, "list_of_orders": [{"order": "parallel spins", "energy_meV_per_magnetic_atom": 0}, {"order": "spins opposed in none of the Co2–Co2 pairs at 2.39 Å, none of the Co2–Ni3 pairs at 2.43 Å, all of the Co1–Ni4 pairs at 2.44 Å, none of the Ni2–Ni3 pairs at 2.44 Å and none of the Ni2–Ni2 pairs at 2.45 Å", "energy_meV_per_magnetic_atom": 67}, {"order": "spins opposed in none of the Co2–Co2 pairs at 2.39 Å, none of the Co2–Ni3 pairs at 2.43 Å, all of the Co1–Ni4 pairs at 2.44 Å, none of the Ni2–Ni3 pairs at 2.44 Å and none of the Ni2–Ni2 pairs at 2.45 Å (0.6 μB on Ni)", "energy_meV_per_magnetic_atom": 67}, {"order": "spins opposed in all of the Co2–Co2 pairs at 2.39 Å, all of the Co2–Ni3 pairs at 2.43 Å, none of the Co1–Ni4 pairs at 2.44 Å, none of the Ni2–Ni3 pairs at 2.44 Å and all of the Ni2–Ni2 pairs at 2.45 Å", "energy_meV_per_magnetic_atom": 96}]}, "structure": {"cell": {"a": 12.503, "b": 3.484, "c": 4.932, "beta": 99.43}, "sites": [["Co", "2a", 0, 0, 0], ["Co", "4i", 0.2034, 0, 0.5995], ["Ni", "2c", 0, 0, 0.5], ["Ni", "4i", 0.1989, 0, 0.0984], ["Ni", "4i", 0.4002, 0, 0.7001], ["Ni", "4i", 0.401, 0, 0.2025]], "relaxed_in": "r²SCAN", "starting_structure": "a calculated one from the Alexandria database"}, "ground_state": {"method": "r²SCAN", "program": "dft", "energy_above_hull_meV_per_atom": 18}, "notes_on_the_results": {"notes": ["By their coarse meshes of k-points, the list's energies can be several meV off.", "The polarisation is averaged over about 0.1 eV, and is negative since it favours the minority spin.", "This is the lowest state found from 53 collinear starts. The list's distances and energies, per Co or Ni atom, are from rougher runs with fewer k-points, on the structure relaxed from parallel spins. With the two compared states relaxed and with the full k-points, the best other state lies 68 meV per Co or Ni atom higher. The list leaves out further states, from +78 up."]}}